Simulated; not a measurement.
{"formula": "NbFeGe", "space_group": "P-62m", "property": "magnetic ground state among collinear orders", "method": {"name": "r²SCAN", "program": "dft", "known_error": "On metals of V to Ni other than oxides and halides in our tests, it told rightly whether a magnet has a net moment or is an antiferromagnet in 82 of 96, made strong magnets' net moments 14% too large on average, and gave moments to 13 of 22 that have no magnetic order. Its competing phases and elements may have used any of our builds. Put on one zero, their energies agreed within 0.13 meV per atom in nine of ten, but about one magnetic run in fifty ended in another state."}, "notes": ["The moments are spins alone, and a site's is that within a sphere whose radius is about 0.4 of its atom's shortest bond.", "A label such as Ge1 counts that element's sites, in the structure's order.", "r²SCAN puts the magnetic metals Cr, Fe and Co too low in energy beside many of their compounds, so one that has been made can seem unstable, most of all where that element is among its competing phases.", "Plain r²SCAN's moments in the antiferromagnetic metals that we tested were about right where the measured ones are large, but 1 to 2 μB too high where those are about 2 μB or less. Plain r²SCAN also gives moments, small or large, to many metals that have no magnetic order."], "caution": "Some of these results are doubtful; see the notes after them.", "values": {"magnetic_order": "antiferromagnetic", "kind_of_order_is_decided_in_this_method": true, "net_moment_μB_per_formula_unit": 0.0, "site_moments_μB": {"Nb": [0.04, -0.04, 0.0], "Fe": [2.46, -2.46, 2.4, -2.4], "Ge1": [0.04, -0.04]}, "list_of_orders": [{"order": "the ground state's order (spins opposed in none of the Fe–Fe pairs at 2.87 Å, none at 3.55 Å and 2/3 at 4.30 Å)", "energy_meV_per_magnetic_atom": -149}, {"order": "spins opposed in 2/3 of the Fe–Fe pairs at 2.87 Å, none at 3.55 Å and 2/3 at 4.30 Å", "energy_meV_per_magnetic_atom": -132}, {"order": "spins opposed in none of the Fe–Fe pairs at 2.87 Å, all at 3.55 Å and none at 4.30 Å", "energy_meV_per_magnetic_atom": -130}, {"order": "spins opposed in 2/3 of the Fe–Fe pairs at 2.87 Å, all at 3.55 Å and 2/3 at 4.30 Å", "energy_meV_per_magnetic_atom": -102}, {"order": "parallel spins", "energy_meV_per_magnetic_atom": 0}]}, "structure": {"cell": {"a": 6.546, "c": 3.553}, "sites": [["Nb", "3f", 0.4092, 0, 0], ["Fe", "3g", 0.7466, 0, 0.5], ["Ge", "1a", 0, 0, 0], ["Ge", "2d", "1/3", "2/3", 0.5]], "relaxed_in": "r²SCAN", "starting_structure": "a calculated one from the Alexandria database"}, "ground_state": {"method": "r²SCAN", "program": "dft", "energy_above_hull_meV_per_atom": 19}, "notes_on_the_results": {"notes": ["By their coarse meshes of k-points, the list's energies can be several meV off.", "The crystal lies 19 meV per atom above another structure of this formula, one from our own calculations in space group P4/nmm.", "Spins are parallel out to 3.55 Å, and opposed in 2/3 of the Fe–Fe pairs at 4.30 Å and in none at 4.57 Å. The spins form (100) layers 1.4 to 2.8 Å apart, three up and three down.", "This is the lowest state found from 22 collinear starts. The list's distances and energies, per Fe, are from rougher runs with fewer k-points, on one structure close to the final one. With the two compared states relaxed and with the full k-points, this state lies 141 meV per Fe below parallel spins. The list leaves out further states, from −81 up.", "By our own fit to the orders' energies, the couplings compete. So a non-collinear order, which this search leaves out, is likely to be lower.", "In its magnetic order, a distortion strains the crystal by up to 0.3% and shifts atoms by up to 0.03 Å, which is averaged out in the structure that is given."]}}